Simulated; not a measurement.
{"formula": "Ga", "space_group": "R-3m", "property": "plasma frequency and Fermi velocity", "method": {"name": "r²SCAN", "program": "The DFT code and BoltzTraP2 26.3.1", "known_error": "In our tests on 28 metals, its plasma frequencies missed the measured ones by 13% in the median and were mostly too high, most of all in the magnets Fe and FeSn, at 1.7 and 2.6 times the measured."}, "notes": ["BoltzTraP2 interpolated the bands from 9146 irreducible k-points. The sums over the Fermi surface are at 300 K, without spin–orbit coupling. The plasma frequency is Drude's, unscreened. All electrons are taken to have one mean free path λ, which isn't calculated. Correlations that make electrons heavier are left out.", "The remaining notes are on the crystal's structure and ground state.", "A real form can lie above another if it is made at high pressure or temperature. DFT can also misrank two forms, as r²SCAN puts rutile above anatase, and hcp Co above bcc."], "caution": "The crystal's structure or ground state is in some doubt; see the notes after the results.", "structure": {"cell": {"a": 9.038, "c": 16.949}, "sites": [["Ga", "3a", 0, 0, 0], ["Ga", "9e", 0.5, 0, 0], ["Ga", "18h", 0.1006, 0.8994, 0.5773], ["Ga", "18h", 0.0999, 0.9001, 0.1781], ["Ga", "18h", 0.1624, 0.8376, 0.9377]], "relaxed_in": "r²SCAN", "starting_structure": "a measured one from the Crystallography Open Database"}, "values": {"plasma_frequency_eV": 6.67, "rms_fermi_velocity_1e5_m_per_s": 9.5, "resistivity_times_mean_free_path_1e-16_ohm_m2": 11.2, "lowest_plasma_frequency_eV": 6.61, "highest_plasma_frequency_eV": 6.79, "resistivity_times_mean_free_path_along_best_axis_1e-16_ohm_m2": 10.5, "resistivity_times_mean_free_path_along_worst_axis_1e-16_ohm_m2": 11.6}, "ground_state": {"method": "r²SCAN", "program": "dft", "energy_above_hull_meV_per_atom": 92, "magnetic_order": "none"}, "notes_on_the_results": {"notes": ["The plasma frequency is 6.61 eV in the ab plane and 6.79 along c, with a root mean square of 6.67. On their own k-mesh, these sums have 0.34 states per eV and atom at the Fermi level.", "The resistivity times λ is 11.6 × 10⁻¹⁶ Ω m² in the ab plane and 10.5 along c, with a harmonic mean of 11.2.", "The remaining notes are on the crystal's structure and ground state.", "Another structure of this formula, a measured one (COD 9008085) in space group Cmce, lies 91 meV per atom below the crystal."]}, "run_times": {"this_property": ["r²SCAN single point with band energies, 21 runs (22 atoms, 5×5×5 k-mesh): from 12 s (bands at 26 k-points) to 3.5 min (bands at 1,306 k-points) on 16 vCPUs, summing to 31 min.", "BoltzTraP2, band interpolation and Boltzmann transport, 5 runs (22 atoms): from 7 s (10 bands, 26 irreducible k-points) to 20 s (12 bands, 1,089 irreducible k-points) on 4 vCPUs (Intel Xeon), summing to 66 s.", "BoltzTraP2, band interpolation and Boltzmann transport, 2 runs (22 atoms, 12 bands): 73 s (3,588 irreducible k-points) and 6.3 min (9,146 irreducible k-points) on 32 vCPUs (AMD EPYC).", "Together these used 12 vCPU-hours."]}}